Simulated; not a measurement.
{"formula": "Sr2NpO4", "space_group": "Pbam", "property": "relaxed structure and formation energy", "method": {"name": "r²SCAN", "program": "dft", "known_error": "On compounds of Pa to Cm in our tests, with or without rVV10, it missed over 50 measured formation enthalpies by 0.07 to 0.08 eV per atom and 147 volumes by 2.2% on average."}, "notes": ["A learned potential took the relaxation's first steps, and DFT finished it. No distortion of lower symmetry was looked for, except any that an order of spins or orbitals brings, so the crystal may be unstable against one.", "The values with spin–orbit coupling rest on a further run, with no atom moved and the spins started along c. All the others leave it out. With Pa to Cm we haven't tested the coupling's effect on the formation energy against measurement, and it can differ much between functionals and between programs.", "The hull is built from a list of measured and predicted phases of these elements, in the same method. Most of those were relaxed by a learned potential and then loosely by DFT, which in a few left the potential's cell as it was.", "In our tests the cohesive energies of Th to Cm missed by up to 1 eV per atom.", "A label such as O1 counts that element's sites, in the structure's order.", "The formation energy is relative to fcc Sr (ferromagnetic in r²SCAN, unlike the real metal; the moments lower that metal by about 8 meV per Sr atom), α-Np and O₂ molecules.", "Our list of phases has no other structure of this formula, so none was compared.", "A partly filled 5f shell has several states in r²SCAN, and a calculation can end in one that is up to 0.1 eV per atom above the lowest, with another gap and another ranking of the magnetic orders.", "The moments on neptunium are the spins alone, without the orbital moment, which opposes the spin and is usually as large or larger. The real moments on neptunium, and their order, may be quite different, or they may vanish.", "Neptunium has no stable isotope, so this crystal is radioactive.", "r²SCAN can choose the wrong magnetic order, or give one to a crystal that really has none."], "structure": {"cell": {"a": 6.118, "b": 10.385, "c": 3.589}, "sites": [["Sr", "4g", 0.0619, 0.3213, 0], ["Np", "2b", 0, 0, 0.5], ["O", "4g", 0.2264, 0.0421, 0], ["O", "4h", 0.1441, 0.8069, 0.5]], "relaxed_in": "r²SCAN", "before_relaxation": {"source": "a calculated one from the Open Quantum Materials Database", "space_group": "Pbam", "cell": {"a": 6.124, "b": 10.393, "c": 3.595}, "sites": [["Sr", "4g", 0.0634, 0.3209, 0], ["Np", "2b", 0, 0, 0.5], ["O", "4g", 0.2297, 0.0438, 0], ["O", "4h", 0.1425, 0.8042, 0.5]]}}, "values": {"formation_energy_eV_per_atom": -3.312, "energy_above_hull_meV_per_atom": 0, "cohesive_energy_eV_per_atom": 6.07, "band_gap_eV": 1.16, "gap_is_direct": false, "least_direct_gap_eV": 1.24, "density_g_per_cm3": 6.94, "volume_Å3_per_atom": 16.29, "magnetic_order": "ferromagnetic", "kind_of_order_is_decided_in_this_method": true, "net_moment_μB_per_formula_unit": 3.0, "formation_energy_with_spin_orbit_eV_per_atom": -3.331, "band_gap_with_spin_orbit_eV": 1.28, "dimensions_of_bonding": 3, "is_polar": false, "nearest_neighbours_Å": {"Np–O": 2.19, "Sr–O": 2.49}, "neighbours": {"Sr": "7 O (6 at 2.49 to 2.63 and 1 at 3.07 Å)", "Np": "6 O (2 at 2.19 and 4 at 2.31 Å) [NpO₆ octahedron, angles 78 to 102°]", "O1": "2 Np at 2.31 Å and 3 Sr (1 at 2.49, 1 at 2.63 and 1 at 3.07 Å)", "O2": "1 Np at 2.19 Å and 4 Sr (2 at 2.55 and 2 at 2.56 Å)"}, "shortest_distances_of_other_pairs_Å": {"Sr–Sr": 3.4, "Np–Np": 3.59, "Sr–Np": 3.72}, "lowest_mixture_of_other_formulas": [{"formula": "SrNpO3", "space_group": "Pnma", "share_of_atoms": 0.714, "formation_energy_eV_per_atom": -3.433, "structure_is_from": "OQMD"}, {"formula": "SrO", "space_group": "Fm-3m", "share_of_atoms": 0.286, "formation_energy_eV_per_atom": -2.976, "structure_is_from": "the Materials Project"}], "energy_above_that_mixture_meV_per_atom": -10}, "notes_on_the_results": {"notes": ["Through its 7 O, Sr shares faces with 2 Sr, edges with 3 Sr and 4 Np, and corners with 6 Sr and 2 Np. Through its 6 O, Np shares edges with 8 Sr and 2 Np, and corners with 4 Sr.", "The relaxed crystal is itself among the listed phases, one from OQMD.", "The band gap is indirect, from the zone-boundary point k = (0, 0, 0.5) to a point near k = (0, 0.01, 0.31). Both edges of the gap belong to the majority spin. The least direct gap within one spin lies at a point near k = (0, 0, 0.37). r²SCAN puts the filled 5f levels of neptunium too high and the empty ones too low, so the real gap may be much wider than r²SCAN's, as it was by 1.5 to 2 eV in our tests of three dioxides. Here k is in the reciprocal axes of the conventional cell."]}, "run_times": {"relaxation_and_ground_state": ["The learned potential PET-OMat, first guess at the structure, which DFT may not use (14 atoms): 9 s on 4 vCPUs (Intel Xeon).", "r²SCAN single point, 13 runs: from 13 s (14 atoms, 24 k-points, light settings) to 2.6 min (28 atoms, 16 k-points, spin-polarised, light settings) on 4 vCPUs (Intel Xeon), summing to 13 min.", "r²SCAN single point, 5 runs (spin-polarised): from 19 s (14 atoms, 162 k-points) to 55 s (28 atoms, 96 k-points) on 16 vCPUs (AMD EPYC), summing to 2.7 min.", "r²SCAN relaxation (14 atoms, 48 k-points, spin-polarised, 6 steps): 42 s on 16 vCPUs (AMD EPYC).", "r²SCAN single point with band energies, 3 runs (14 atoms, 192 k-points, spin-polarised): from 21 s (bands at 15 k-points) to 29 s (bands at 86 k-points) on 16 vCPUs (AMD EPYC), summing to 74 s.", "r²SCAN single point with band energies (14 atoms, 24 k-points, bands at 19 k-points, spin-polarised): 52 s on 4 vCPUs (Intel Xeon).", "r²SCAN+SOC single point with band energies, 2 runs (14 atoms, 24 k-points): 2.0 min (bands at 19 k-points) and 4.7 min (with a search for the band edges over many further k-points) on 16 vCPUs (AMD EPYC).", "Together these used 4.0 vCPU-hours."]}}